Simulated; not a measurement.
{"formula": "BaZn2(PO4)2", "space_group": "P2_1/c", "property": "point defect", "of": {"defect": "interstitial O"}, "method": {"name": "HSE06 supercell at one k-point, with the atoms held where r²SCAN left them after a search in PBEsol, and corrected for its size", "program": "VASP 6.6.1, with our DFT code for the band gap and the permittivities, and pydefect 0.10.1 for the correction", "known_error": "This sort of defect wasn't checked systematically, but donors' levels deeper than 0.1 eV were 0.3 eV from measured ones on average, and anion vacancies' 0.5 eV."}, "notes": ["Charges from +2 to −2 were calculated, in a supercell of 104 atoms whose images lie 12.4 Å apart. There, at one mean-value k-point, away from Γ, VASP relaxed 17 defect structures with PBEsol, and then, with r²SCAN, the best at each charge that the defect held. A relaxation stops, often at its first step in the second functional, once it is predicted to gain under 4 meV more in the first or 8 meV in the second, and that gain is counted. One that runs out of steps may have up to 50 meV left. The size correction (after Kumagai and Oba) uses a static permittivity of 6.7 to 7.2 by axis.", "Only its likeliest places were calculated, so a lower one may have been missed.", "The remaining notes are on the crystal's structure and ground state.", "The gap in r²SCAN is typically 20 to 30% too narrow, by our tests."], "caution": "Some of these results are doubtful; see the notes after them.", "values": {"stable_charges": null, "transition_levels": null}, "structure": {"cell": {"a": 8.594, "b": 9.773, "c": 9.141, "beta": 91.41}, "sites": [["Ba", "4e", 0.2466, 0.0843, 0.1041], ["Zn", "4e", 0.085, 0.6814, 0.0586], ["Zn", "4e", 0.4271, 0.0745, 0.7102], ["P", "4e", 0.0578, 0.0888, 0.742], ["P", "4e", 0.4528, 0.7029, 0.0734], ["O", "4e", 0.0058, 0.0513, 0.3076], ["O", "4e", 0.045, 0.6328, 0.6294], ["O", "4e", 0.0521, 0.1921, 0.6159], ["O", "4e", 0.226, 0.0799, 0.8042], ["O", "4e", 0.297, 0.6528, 0.0096], ["O", "4e", 0.4216, 0.1933, 0.5443], ["O", "4e", 0.4446, 0.6462, 0.6237], ["O", "4e", 0.4947, 0.1111, 0.2962]], "relaxed_in": "r²SCAN", "starting_structure": "a measured one from the Crystallography Open Database"}, "ground_state": {"method": "r²SCAN", "program": "our DFT code", "energy_above_hull_meV_per_atom": 0, "magnetic_order": "none"}, "notes_on_the_results": {"notes": ["VASP then ran HSE06 on five of the defect's structures and on the perfect cell, with the atoms held. Those are the states that were stable in r²SCAN or might become so, and the hybrid hasn't tested any other charge. The valence-band top is the perfect cell's highest level, moved by r²SCAN's step from its k-point to the true top, and the gap of 6.1 eV is HSE06's by our DFT code.", "Its levels in HSE06 aren't settled, since not every run finished soundly.", "Counting from the valence-band top, the study from r²SCAN's energies, in the same gap, has (+1/0) at 1.12 eV; (0/−1) at 3.01 eV; (−1/−2) at 3.40 eV.", "These further numbers aren't settled. By HSE06's own states, at +1, 0, −1 and −2, (+1/0) lies 1.06 eV above the valence-band top, (0/−1) lies 2.91 eV below the conduction-band bottom and (−1/−2) lies 2.59 eV below the conduction-band bottom."]}, "run_times": {"this_property": ["Our DFT code, r²SCAN single point (52 atoms, 16 k-points): 14 s on 16 vCPUs (AMD EPYC).", "Our DFT code, HSE06 single point (52 atoms, 8 k-points): 2.9 min on 32 vCPUs (AMD EPYC).", "Our DFT code, r²SCAN single point with band energies (52 atoms, 36 k-points, bands at 4 k-points): 22 s on 16 vCPUs (AMD EPYC).", "Our DFT code, r²SCAN DFPT Γ-point phonons, permittivity and Born charges with their ground state (52 atoms, 16 k-points, further k-points of its own for the field's response): 4.6 min on 16 vCPUs (AMD EPYC).", "pydefect, finite-size charge corrections, 19 runs: 2 to 3 s each on 4 vCPUs (AMD EPYC), summing to 42 s.", "Its runs, timed or not, include those on the perfect crystal, and the semilocal search for the defect's structures."]}}